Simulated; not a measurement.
{"material": "LaGa₂ on SiGe(001)", "family": "metallic compounds on silicon and germanium", "design": {"semiconductor": "SiGe", "face": "(001)", "contact": "LaGa2"}, "name": "LaGa₂ on SiGe(001)", "semiconductor": "SiGe", "semiconductor_face": "(001)", "contact": "LaGa2", "contact_structure": "relaxed from COD 8101139", "contact_space_group": "P6/mmm", "spin": "none, so any magnetic order is left out", "terminating_element": null, "segregated_element": null, "method": "Periodic cells of alternating semiconductor and contact, each with two interfaces and its own orientation of the contact, which takes the strain. The learned potential PET-MAD chose each cell's endings and arrangement. Our DFT code then relaxed all but the semiconductor's middle in r²SCAN (PAW, 480 eV). A barrier joins r²SCAN's Fermi level to the bulk's HSE06 band edges through the electrostatic potential in that middle, with spin–orbit coupling in the valence edge. It and the interface energy are means of the cell's two interfaces. The interface energy is against the bulk semiconductor and the strained contact, whose strain energy is the learned potential's, at the chemical potentials given, which are in the middle of any range that is left free, and against the pure element for any added atoms. That with no reservoir has each cell at the potentials that favour it least, of those that the two crystals allow. A relaxation has settled once its forces are under 0.12 eV/Å and the next step promises under 0.03 eV, or once they are under 0.35 eV/Å and two steps have gained under 0.03 eV.", "check_against_measurements": {"summary": "This method failed its comparison with measurements on such contacts. Against published barriers of 12 compound contacts on Si and Ge, half of them sputtered nitrides and most with one reading, it was 0.30 eV off (root mean square). The difference between two contacts was 0.36 eV off, which is worse than the 0.26 eV of predicting none, and had the right sign in only 7 of 18 pairs that differ by 0.2 eV or more. Three of the nitrides, including the worst miss, had an amorphous layer at the interface, which the calculation lacks, but it fails without them too. SiGe and interface energies are unchecked. So these values are this method's, and aren't known to be a real contact's.", "properties": {}}, "notes": ["every interface is clean and at 0 K; the search lets the outer 3 to 4 Å of each crystal mix, which for a reactive metal can take up most or all of the contact, as that may be only 11 Å thick", "the search is short and can miss the lowest arrangement, and the barriers have no image lowering or band bending", "the k-mesh is shifted to leave out the zone's centre, so states at a band's very edge aren't sampled; a negative barrier means that the Fermi level lies in the band, and its size is rough", "VASP supplied the band edges' small steps from the k-mesh to the true extrema, and the spin–orbit shift", "SiGe is an ordered crystal, which stands for the alloy with equal parts"], "caution": "Some of these results are doubtful; see the notes after them.", "electron_barrier_eV": 0.35, "hole_barrier_eV": 0.68, "hse06_band_gap_eV": 1.03, "interface_energy_J_per_m2": 0.42, "interface_energy_with_no_reservoir_J_per_m2": 1.14, "values_are": "means over the cells", "cells_without_a_result": 0, "barrier_standard_error_eV": 0.1, "barrier_standard_error_is": "from these cells' scatter", "chemical_potentials_against_the_elements_eV": {"Si": 0.01, "Ge": 0.01, "La": -1.24, "Ga": -0.61}, "cells": [{"contact_face": "(10-11)", "contact_strains_percent": [6.3, -3.8], "area_angstrom2": 76.9, "formula": "Ga24Ge44La17Si43", "electron_barrier_eV": 0.25, "hole_barrier_eV": 0.78, "interface_energy_J_per_m2": 0.38, "rough_electron_barriers_at_the_semiconductors_upper_and_lower_faces_from_the_field_in_its_middle_eV": [0.33, 0.17], "k_mesh": [4, 4, 1], "largest_force_eV_per_angstrom": 0.065, "relaxation_settled": true, "thickest_mixed_layer_angstrom": 2.4, "contact_atoms": 41, "contact_atoms_over_3.6_angstrom_from_the_semiconductors": 21, "structure_from_the_learned_potential": {"lattice_angstrom": [[3.921, 7.841, 0.0], [-7.841, 3.921, 0.0], [1.177, 0.269, 37.119]], "species": ["Ga", "Ga", "Ga", "La", "La", "La", "Ga", "Ga", "Ga", "Ga", "Ga", "Ga", "La", "La", "La", "Si", "Si", "Si", "Ge", "Ge", "Ge", "Ge", "Ge", "La", "Si", "Si", "Si", "Si", "Si", "Ge", "Ge", "Ge", "Ge", "Ge", "Si", "Si", "Si", "Si", "Si", "Ge", "Ge", "Ge", "Ge", "Ge", "Si", "Si", "Si", "Si", "Si", "Ge", "Ge", "Ge", "Ge", "Ge", "Si", "Si", "Si", "Si", "Si", "Ge", "Ge", "Ge", "Ge", "Ge", "Si", "Si", "Si", "Si", "Si", "Ge", "Ge", "Ge", "Ge", "Ge", "Si", "Si", "Si", "Si", "Si", "Ge", "Ge", "Ge", "Ge", "Ge", "Si", "Si", "Si", "Si", "Si", "Ge", "Ge", "Ge", "Ge", "Ge", "La", "Si", "Si", "Si", "Si", "Si", "Ge", "Ge", "Ge", "Ge", "La", "La", "La", "Ga", "Ga", "Ga", "Ga", "Ga", "Ga", "La", "La", "La", "Ga", "Ga", "Ga", "Ga", "Ga", "Ga", "La", "La", "La", "Ga", "Ga", "Ga"], "cartesian_positions_angstrom": [[-2.234, 6.144, -16.059], [-6.151, 4.919, -16.037], [1.686, 7.562, -15.993], [-3.423, 9.758, -15.766], [-3.409, 3.158, -15.716], [0.536, 4.508, -15.657], [-0.661, 7.869, -15.355], [-4.524, 6.624, -15.33], [-0.601, 1.427, -15.243], [-1.178, 9.172, -13.34], [-4.927, 8.001, -13.312], [-1.008, 2.751, -13.138], [-2.097, 6.006, -12.882], [-6.03, 4.958, -12.882], [1.654, 7.584, -12.848], [-3.438, 9.844, -12.672], [-3.404, 2.935, -12.616], [0.652, 4.438, -12.438], [0.095, 6.051, -10.601], [-0.095, 1.576, -10.528], [-3.949, 4.96, -10.396], [-3.861, 10.808, -10.426], [-3.831, 2.493, -10.282], [-4.208, 7.877, -10.31], [-1.914, 5.776, -9.209], [-5.96, 5.746, -9.053], [-1.969, 9.915, -9.105], [1.925, 6.026, -9.066], [-1.895, 1.982, -8.982], [-1.982, 7.819, -7.776], [1.944, 3.924, -7.67], [-1.874, 3.948, -7.618], [1.915, 7.889, -7.576], [-5.891, 3.897, -7.533], [-0.068, 7.846, -6.262], [-3.875, 3.926, -6.243], [-3.913, 7.834, -6.289], [-0.028, -0.005, -6.211], [0.036, 3.93, -6.226], [-3.921, 1.96, -4.852], [-3.921, 5.881, -4.852], [-3.921, 9.802, -4.852], [0.0, 1.96, -4.852], [0.0, 5.881, -4.852], [1.96, 5.881, -3.465], [-1.96, 1.96, -3.465], [-1.96, 5.881, -3.465], [-1.96, 9.802, -3.465], [-5.881, 5.881, -3.465], [1.96, 7.841, -2.079], [-1.96, 3.921, -2.079], [-1.96, 7.841, -2.079], [-5.881, 3.921, -2.079], [1.96, 3.921, -2.079], [-3.921, 7.841, -0.693], [0.0, 0.0, -0.693], [0.0, 3.921, -0.693], [0.0, 7.841, -0.693], [-3.921, 3.921, -0.693], [-3.921, 9.802, 0.693], [0.0, 1.96, 0.693], [0.0, 5.881, 0.693], [-3.921, 1.96, 0.693], [-3.921, 5.881, 0.693], [-1.96, 5.881, 2.079], [-1.96, 9.802, 2.079], [-5.881, 5.881, 2.079], [1.96, 5.881, 2.079], [-1.96, 1.96, 2.079], [-1.96, 7.841, 3.465], [-5.881, 3.921, 3.465], [1.96, 3.921, 3.465], [1.96, 7.841, 3.465], [-1.96, 3.921, 3.465], [0.0, 3.921, 4.852], [0.0, 7.841, 4.852], [-3.921, 3.921, 4.852], [-3.921, 7.841, 4.852], [0.0, 0.0, 4.852], [-0.061, 5.88, 6.242], [-3.882, 1.953, 6.202], [-3.916, 5.894, 6.296], [-3.964, 9.794, 6.226], [0.066, 1.963, 6.263], [-1.946, 9.727, 7.514], [-1.916, 1.944, 7.587], [1.881, 5.926, 7.599], [-1.968, 5.891, 7.742], [-5.852, 5.91, 7.771], [1.914, 7.866, 8.987], [-5.889, 3.734, 8.989], [-2.002, 3.79, 9.076], [1.894, 4.132, 9.156], [-1.928, 7.962, 9.138], [-3.894, 5.868, 10.332], [-4.0, 11.312, 10.301], [-4.038, 2.887, 10.46], [-3.976, 8.872, 10.526], [0.104, 8.371, 10.519], [-0.119, 3.882, 10.557], [-6.97, 5.638, 11.177], [-0.749, 5.206, 12.544], [3.238, 6.614, 12.625], [-4.464, 3.67, 12.736], [-1.914, 8.65, 12.886], [-1.747, 2.122, 12.946], [-5.785, 7.656, 13.075], [0.83, 7.084, 13.042], [-3.091, 5.692, 13.331], [-6.824, 4.421, 13.442], [0.493, 8.234, 15.324], [-3.406, 6.963, 15.443], [0.539, 1.806, 15.507], [-0.652, 5.215, 15.755], [-4.555, 10.517, 15.805], [-4.547, 3.911, 15.803], [-1.82, 2.139, 16.086], [-1.812, 8.722, 16.081], [-5.711, 7.462, 16.191], [-2.242, 10.011, 18.193], [-2.24, 3.43, 18.208], [1.691, 4.814, 18.265], [-3.38, 6.962, 18.603], [0.531, 8.236, 18.556], [0.526, 1.762, 18.651], [-4.547, 3.878, 18.988], [-0.642, 5.159, 18.954], [3.287, 6.544, 18.995]]}, "structure_relaxed_in_r2scan": {"lattice_angstrom": [[3.921, 7.841, 0.0], [-7.841, 3.921, 0.0], [1.173, 0.287, 37.161]], "species": ["Ga", "Ga", "Ga", "La", "La", "La", "Ga", "Ga", "Ga", "Ga", "Ga", "Ga", "La", "La", "La", "Si", "Si", "Si", "Ge", "Ge", "Ge", "Ge", "Ge", "La", "Si", "Si", "Si", "Si", "Si", "Ge", "Ge", "Ge", "Ge", "Ge", "Si", "Si", "Si", "Si", "Si", "Ge", "Ge", "Ge", "Ge", "Ge", "Si", "Si", "Si", "Si", "Si", "Ge", "Ge", "Ge", "Ge", "Ge", "Si", "Si", "Si", "Si", "Si", "Ge", "Ge", "Ge", "Ge", "Ge", "Si", "Si", "Si", "Si", "Si", "Ge", "Ge", "Ge", "Ge", "Ge", "Si", "Si", "Si", "Si", "Si", "Ge", "Ge", "Ge", "Ge", "Ge", "Si", "Si", "Si", "Si", "Si", "Ge", "Ge", "Ge", "Ge", "Ge", "La", "Si", "Si", "Si", "Si", "Si", "Ge", "Ge", "Ge", "Ge", "La", "La", "La", "Ga", "Ga", "Ga", "Ga", "Ga", "Ga", "La", "La", "La", "Ga", "Ga", "Ga", "Ga", "Ga", "Ga", "La", "La", "La", "Ga", "Ga", "Ga"], "cartesian_positions_angstrom": [[-2.272, 6.283, -16.155], [-6.155, 4.966, -16.09], [1.674, 7.638, -16.087], [-3.403, 9.742, -15.766], [-3.399, 3.148, -15.707], [0.517, 4.52, -15.622], [-0.635, 7.86, -15.313], [-4.547, 6.665, -15.352], [-0.587, 1.415, -15.262], [-1.147, 9.261, -13.37], [-4.93, 8.001, -13.28], [-1.026, 2.85, -13.274], [-2.147, 6.02, -12.9], [-6.004, 4.902, -12.894], [1.717, 7.533, -12.857], [-3.408, 9.86, -12.686], [-3.362, 2.987, -12.594], [0.625, 4.527, -12.475], [0.042, 6.133, -10.589], [-0.038, 1.594, -10.513], [-3.97, 4.989, -10.354], [-3.865, 10.824, -10.42], [-3.842, 2.519, -10.27], [-4.237, 7.904, -10.313], [-1.924, 5.782, -9.16], [-5.953, 5.74, -8.978], [-1.968, 9.908, -9.08], [1.865, 6.006, -9.044], [-1.888, 1.972, -8.997], [-1.982, 7.821, -7.747], [1.926, 3.929, -7.634], [-1.886, 3.934, -7.621], [1.912, 7.883, -7.59], [-5.89, 3.874, -7.509], [-0.051, 7.845, -6.251], [-3.872, 3.919, -6.233], [-3.92, 7.835, -6.276], [-0.04, -0.006, -6.208], [0.015, 3.925, -6.212], [-3.921, 1.96, -4.852], [-3.921, 5.881, -4.852], [-3.921, 9.802, -4.852], [0.0, 1.96, -4.852], [0.0, 5.881, -4.852], [1.96, 5.881, -3.465], [-1.96, 1.96, -3.465], [-1.96, 5.881, -3.465], [-1.96, 9.802, -3.465], [-5.881, 5.881, -3.465], [1.96, 7.841, -2.079], [-1.96, 3.921, -2.079], [-1.96, 7.841, -2.079], [-5.881, 3.921, -2.079], [1.96, 3.921, -2.079], [-3.921, 7.841, -0.693], [0.0, 0.0, -0.693], [0.0, 3.921, -0.693], [0.0, 7.841, -0.693], [-3.921, 3.921, -0.693], [-3.921, 9.802, 0.693], [0.0, 1.96, 0.693], [0.0, 5.881, 0.693], [-3.921, 1.96, 0.693], [-3.921, 5.881, 0.693], [-1.96, 5.881, 2.079], [-1.96, 9.802, 2.079], [-5.881, 5.881, 2.079], [1.96, 5.881, 2.079], [-1.96, 1.96, 2.079], [-1.96, 7.841, 3.465], [-5.881, 3.921, 3.465], [1.96, 3.921, 3.465], [1.96, 7.841, 3.465], [-1.96, 3.921, 3.465], [0.0, 3.921, 4.852], [0.0, 7.841, 4.852], [-3.921, 3.921, 4.852], [-3.921, 7.841, 4.852], [0.0, 0.0, 4.852], [-0.044, 5.875, 6.222], [-3.873, 1.951, 6.204], [-3.932, 5.888, 6.288], [-3.953, 9.798, 6.227], [0.038, 1.962, 6.25], [-1.932, 9.728, 7.504], [-1.921, 1.908, 7.605], [1.889, 5.918, 7.587], [-1.956, 5.846, 7.692], [-5.891, 5.882, 7.733], [1.906, 7.833, 9.021], [-5.941, 3.731, 8.993], [-1.978, 3.774, 9.065], [1.885, 4.082, 9.092], [-1.932, 7.93, 9.065], [-3.879, 5.859, 10.312], [-4.003, 11.24, 10.333], [-4.042, 2.897, 10.416], [-3.958, 8.803, 10.369], [0.057, 8.362, 10.504], [-0.09, 3.934, 10.549], [-6.993, 5.67, 11.142], [-0.692, 5.219, 12.6], [3.249, 6.685, 12.644], [-4.455, 3.686, 12.73], [-1.939, 8.724, 12.869], [-1.743, 2.192, 12.925], [-5.733, 7.684, 13.06], [0.847, 7.119, 13.13], [-3.073, 5.752, 13.271], [-6.814, 4.481, 13.425], [0.505, 8.317, 15.322], [-3.384, 6.99, 15.444], [0.546, 1.866, 15.488], [-0.649, 5.285, 15.732], [-4.538, 10.584, 15.787], [-4.553, 3.976, 15.801], [-1.79, 2.138, 16.161], [-1.795, 8.752, 16.089], [-5.672, 7.427, 16.252], [-2.264, 10.111, 18.158], [-2.259, 3.56, 18.17], [1.661, 4.935, 18.209], [-3.382, 6.994, 18.606], [0.532, 8.291, 18.583], [0.515, 1.779, 18.65], [-4.518, 3.843, 19.051], [-0.611, 5.128, 19.045], [3.316, 6.5, 19.061]]}}, {"contact_face": "(10-10)", "contact_strains_percent": [2.0, -2.4], "area_angstrom2": 76.9, "formula": "Ga24Ge45La18Si43", "electron_barrier_eV": 0.45, "hole_barrier_eV": 0.58, "interface_energy_J_per_m2": 0.47, "rough_electron_barriers_at_the_semiconductors_upper_and_lower_faces_from_the_field_in_its_middle_eV": [0.37, 0.54], "depth_of_the_deepest_atom_whose_bonding_differs_from_the_bulks_angstrom": 4.1, "k_mesh": [4, 4, 1], "largest_force_eV_per_angstrom": 0.109, "relaxation_settled": true, "thickest_mixed_layer_angstrom": 2.4, "contact_atoms": 42, "contact_atoms_over_3.6_angstrom_from_the_semiconductors": 24, "structure_from_the_learned_potential": {"lattice_angstrom": [[3.921, 7.841, 0.0], [-7.841, 3.921, 0.0], [-3.793, 0.518, 38.004]], "species": ["Ga", "Ga", "Ga", "Ga", "Ga", "Ga", "Ga", "Ga", "La", "La", "La", "La", "Ge", "Ge", "Ge", "Ge", "Si", "Si", "Si", "Si", "Si", "La", "Ge", "Ge", "Ge", "Ge", "Ge", "Si", "Si", "Si", "Si", "Si", "Ge", "Ge", "Ge", "Ge", "Ge", "Si", "Si", "Si", "Si", "Si", "Ge", "Ge", "Ge", "Ge", "Ge", "Si", "Si", "Si", "Si", "Si", "Ge", "Ge", "Ge", "Ge", "Ge", "Si", "Si", "Si", "Si", "Si", "Ge", "Ge", "Ge", "Ge", "Ge", "Si", "Si", "Si", "Si", "Si", "Ge", "Ge", "Ge", "Ge", "Ge", "Si", "Si", "Si", "Si", "Si", "Ge", "Ge", "Ge", "Ge", "Ge", "Si", "Si", "Si", "Si", "Si", "La", "Ge", "Ge", "Ge", "Ge", "Ge", "Si", "Si", "Ge", "Si", "La", "La", "La", "La", "Ga", "Ga", "Ga", "Ga", "Ga", "Ga", "Ga", "Ga", "La", "La", "La", "La", "Ga", "Ga", "Ga", "Ga", "Ga", "Ga", "Ga", "Ga", "La", "La", "La", "La"], "cartesian_positions_angstrom": [[-4.058, 4.52, -17.362], [-0.113, 2.551, -17.325], [1.824, 6.422, -17.318], [-2.061, 8.514, -17.325], [-2.95, 6.457, -16.274], [-0.734, 0.376, -16.222], [-4.699, 2.466, -16.069], [1.214, 4.275, -16.066], [-5.872, 5.346, -14.741], [0.028, 7.418, -14.805], [-1.907, 3.517, -14.732], [-3.881, 9.47, -14.674], [-2.912, 6.369, -13.878], [-1.135, 0.725, -13.84], [-4.968, 2.502, -13.6], [1.137, 4.478, -13.53], [-4.714, 7.257, -12.53], [-3.405, 3.716, -12.0], [-0.584, 3.915, -11.83], [0.919, 7.794, -11.792], [3.262, 7.872, -11.622], [-1.941, 7.97, -11.498], [-4.062, 5.705, -10.677], [-4.025, 9.762, -10.488], [-0.058, 2.013, -10.41], [0.019, 5.808, -10.411], [-3.685, 1.956, -10.375], [-5.89, 5.844, -9.116], [-1.936, 9.9, -9.089], [-2.045, 5.901, -9.098], [1.955, 5.817, -8.991], [-1.882, 1.983, -8.873], [-1.98, 7.889, -7.704], [-5.875, 3.955, -7.636], [-5.858, 7.777, -7.645], [-1.962, 3.987, -7.598], [1.953, 7.798, -7.597], [-0.03, 7.837, -6.258], [-3.924, 3.934, -6.23], [-3.908, 7.84, -6.254], [0.002, -0.01, -6.237], [0.02, 3.929, -6.244], [-3.921, 1.96, -4.852], [-3.921, 5.881, -4.852], [-3.921, 9.802, -4.852], [0.0, 1.96, -4.852], [0.0, 5.881, -4.852], [1.96, 5.881, -3.465], [-1.96, 1.96, -3.465], [-1.96, 5.881, -3.465], [-1.96, 9.802, -3.465], [-5.881, 5.881, -3.465], [1.96, 7.841, -2.079], [-1.96, 3.921, -2.079], [-1.96, 7.841, -2.079], [-5.881, 3.921, -2.079], [1.96, 3.921, -2.079], [-3.921, 7.841, -0.693], [0.0, 0.0, -0.693], [0.0, 3.921, -0.693], [0.0, 7.841, -0.693], [-3.921, 3.921, -0.693], [-3.921, 9.802, 0.693], [0.0, 1.96, 0.693], [0.0, 5.881, 0.693], [-3.921, 1.96, 0.693], [-3.921, 5.881, 0.693], [-1.96, 5.881, 2.079], [-1.96, 9.802, 2.079], [-5.881, 5.881, 2.079], [1.96, 5.881, 2.079], [-1.96, 1.96, 2.079], [-1.96, 7.841, 3.465], [-5.881, 3.921, 3.465], [1.96, 3.921, 3.465], [1.96, 7.841, 3.465], [-1.96, 3.921, 3.465], [0.0, 3.921, 4.852], [0.0, 7.841, 4.852], [-3.921, 3.921, 4.852], [-3.921, 7.841, 4.852], [0.0, 0.0, 4.852], [-0.036, 5.852, 6.3], [-3.931, 2.001, 6.258], [-3.94, 5.847, 6.209], [-3.879, 9.826, 6.194], [0.047, 1.948, 6.248], [-1.879, 1.905, 7.613], [2.109, 5.838, 7.658], [-5.839, 5.772, 7.692], [-2.113, 5.752, 7.726], [-2.086, 9.88, 7.792], [0.069, 7.901, 8.687], [-5.379, 7.757, 8.949], [-2.893, 7.747, 8.987], [-1.838, 3.755, 9.12], [-5.802, 3.964, 9.323], [2.736, 7.053, 9.751], [-3.746, 2.932, 10.578], [0.15, 1.051, 10.775], [-1.671, 6.841, 10.993], [1.93, 5.068, 10.993], [-4.719, 5.968, 11.78], [-2.746, 9.812, 11.781], [-0.827, 3.976, 11.926], [1.137, 7.945, 12.167], [-3.891, 3.15, 13.089], [0.364, 0.885, 13.18], [2.347, 4.811, 13.309], [-1.99, 7.067, 13.377], [1.193, 2.92, 14.438], [-2.73, 4.942, 14.441], [-0.764, 8.937, 14.48], [3.17, 6.882, 14.46], [-3.747, 7.899, 15.784], [0.172, 5.931, 15.676], [-5.69, 3.975, 15.7], [-1.775, 2.029, 15.649], [3.017, 6.972, 16.932], [-0.937, 8.97, 16.967], [1.046, 3.039, 16.939], [-2.904, 5.009, 16.941], [2.232, 4.921, 18.186], [-1.647, 6.842, 18.179], [0.286, 0.973, 18.17], [-3.613, 2.936, 18.189], [-4.733, 5.937, 19.451], [-0.82, 3.996, 19.388], [-2.772, 9.863, 19.458], [1.163, 7.902, 19.378]]}, "structure_relaxed_in_r2scan": {"lattice_angstrom": [[3.921, 7.841, 0.0], [-7.841, 3.921, 0.0], [-3.812, 0.473, 37.979]], "species": ["Ga", "Ga", "Ga", "Ga", "Ga", "Ga", "Ga", "Ga", "La", "La", "La", "La", "Ge", "Ge", "Ge", "Ge", "Si", "Si", "Si", "Si", "Si", "La", "Ge", "Ge", "Ge", "Ge", "Ge", "Si", "Si", "Si", "Si", "Si", "Ge", "Ge", "Ge", "Ge", "Ge", "Si", "Si", "Si", "Si", "Si", "Ge", "Ge", "Ge", "Ge", "Ge", "Si", "Si", "Si", "Si", "Si", "Ge", "Ge", "Ge", "Ge", "Ge", "Si", "Si", "Si", "Si", "Si", "Ge", "Ge", "Ge", "Ge", "Ge", "Si", "Si", "Si", "Si", "Si", "Ge", "Ge", "Ge", "Ge", "Ge", "Si", "Si", "Si", "Si", "Si", "Ge", "Ge", "Ge", "Ge", "Ge", "Si", "Si", "Si", "Si", "Si", "La", "Ge", "Ge", "Ge", "Ge", "Ge", "Si", "Si", "Ge", "Si", "La", "La", "La", "La", "Ga", "Ga", "Ga", "Ga", "Ga", "Ga", "Ga", "Ga", "La", "La", "La", "La", "Ga", "Ga", "Ga", "Ga", "Ga", "Ga", "Ga", "Ga", "La", "La", "La", "La"], "cartesian_positions_angstrom": [[-3.849, 4.52, -17.352], [0.063, 2.536, -17.322], [2.015, 6.401, -17.297], [-1.895, 8.499, -17.316], [-2.987, 6.568, -16.246], [-0.824, 0.482, -16.191], [-4.731, 2.559, -16.07], [1.078, 4.426, -16.014], [-5.827, 5.411, -14.792], [0.087, 7.496, -14.774], [-1.871, 3.571, -14.708], [-3.852, 9.53, -14.576], [-2.836, 6.454, -13.867], [-0.997, 0.852, -13.81], [-4.87, 2.521, -13.579], [1.205, 4.623, -13.484], [-4.74, 7.089, -12.541], [-3.368, 3.716, -11.939], [-0.531, 3.907, -11.814], [0.906, 7.765, -11.741], [3.236, 7.88, -11.587], [-1.923, 7.952, -11.492], [-4.05, 5.688, -10.63], [-4.023, 9.746, -10.512], [-0.036, 2.01, -10.388], [0.018, 5.804, -10.368], [-3.694, 1.931, -10.335], [-5.878, 5.852, -9.071], [-1.951, 9.881, -9.068], [-2.029, 5.894, -9.046], [1.975, 5.824, -8.989], [-1.873, 1.977, -8.865], [-1.978, 7.88, -7.675], [-5.882, 3.943, -7.629], [-5.853, 7.798, -7.635], [-1.966, 3.969, -7.583], [1.963, 7.802, -7.603], [-0.013, 7.84, -6.254], [-3.929, 3.929, -6.228], [-3.912, 7.843, -6.244], [-0.002, -0.016, -6.234], [0.023, 3.929, -6.241], [-3.921, 1.96, -4.852], [-3.921, 5.881, -4.852], [-3.921, 9.802, -4.852], [0.0, 1.96, -4.852], [0.0, 5.881, -4.852], [1.96, 5.881, -3.465], [-1.96, 1.96, -3.465], [-1.96, 5.881, -3.465], [-1.96, 9.802, -3.465], [-5.881, 5.881, -3.465], [1.96, 7.841, -2.079], [-1.96, 3.921, -2.079], [-1.96, 7.841, -2.079], [-5.881, 3.921, -2.079], [1.96, 3.921, -2.079], [-3.921, 7.841, -0.693], [0.0, 0.0, -0.693], [0.0, 3.921, -0.693], [0.0, 7.841, -0.693], [-3.921, 3.921, -0.693], [-3.921, 9.802, 0.693], [0.0, 1.96, 0.693], [0.0, 5.881, 0.693], [-3.921, 1.96, 0.693], [-3.921, 5.881, 0.693], [-1.96, 5.881, 2.079], [-1.96, 9.802, 2.079], [-5.881, 5.881, 2.079], [1.96, 5.881, 2.079], [-1.96, 1.96, 2.079], [-1.96, 7.841, 3.465], [-5.881, 3.921, 3.465], [1.96, 3.921, 3.465], [1.96, 7.841, 3.465], [-1.96, 3.921, 3.465], [0.0, 3.921, 4.852], [0.0, 7.841, 4.852], [-3.921, 3.921, 4.852], [-3.921, 7.841, 4.852], [0.0, 0.0, 4.852], [-0.032, 5.855, 6.287], [-3.909, 2.0, 6.257], [-3.976, 5.858, 6.196], [-3.888, 9.823, 6.182], [0.009, 1.951, 6.25], [-1.887, 1.915, 7.647], [2.121, 5.821, 7.642], [-5.869, 5.774, 7.687], [-2.122, 5.75, 7.662], [-2.085, 9.869, 7.747], [0.079, 7.886, 8.707], [-5.362, 7.76, 8.935], [-2.887, 7.728, 8.951], [-1.816, 3.811, 9.097], [-5.786, 3.943, 9.299], [2.782, 7.075, 9.727], [-3.702, 2.913, 10.576], [0.154, 1.092, 10.748], [-1.665, 6.853, 10.988], [1.984, 5.086, 10.974], [-4.681, 5.96, 11.757], [-2.744, 9.829, 11.764], [-0.8, 4.023, 11.908], [1.148, 7.952, 12.118], [-3.738, 3.102, 13.086], [0.387, 0.923, 13.178], [2.346, 4.849, 13.295], [-1.838, 7.034, 13.375], [1.148, 2.985, 14.408], [-2.807, 5.012, 14.429], [-0.843, 9.007, 14.476], [3.14, 6.936, 14.439], [-3.73, 7.917, 15.777], [0.2, 5.954, 15.661], [-5.678, 4.004, 15.693], [-1.768, 2.036, 15.65], [3.142, 6.94, 16.923], [-0.794, 8.918, 16.947], [1.17, 3.01, 16.916], [-2.769, 4.98, 16.916], [2.145, 4.995, 18.173], [-1.74, 6.915, 18.171], [0.192, 1.056, 18.15], [-3.716, 3.02, 18.177], [-4.706, 5.967, 19.424], [-0.812, 4.011, 19.367], [-2.738, 9.882, 19.405], [1.201, 7.928, 19.375]]}}], "notes_on_the_results": {"notes": ["in all of its cells the two crystals have mixed, so the interface isn't abrupt: the barrier there is that of the mixed layer found, and not of the contact's own crystal and face, and the interface energy includes the heat of that reaction, as far as this thin cell and short search let it go", "the search could add or remove atoms at the chemical potentials given, as if from a reservoir, and the interface energy includes what that gained; had the two crystals been their only source, with pure elements left over, the same cells would give 1.14 J/m², or less if those elements reacted in turn"]}, "run_times": ["structure search with the learned potential PET-MAD, 2 runs (128 to 130 atoms): 374 to 623 s each on 16 vCPUs (AMD EPYC, Intel Xeon).", "r²SCAN relaxation in our DFT code, 2 runs (128 to 130 atoms): 191 to 270 s each on 16 vCPUs (Intel Xeon).", "r²SCAN single point in our DFT code (128 atoms): 662 s on 16 vCPUs (AMD EPYC).", "r²SCAN single point in our DFT code (130 atoms): 142 s on 16 vCPUs (AMD EPYC)."]}